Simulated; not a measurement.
{"material": "La₀.₅Y₀.₅GaO₃/LaAlO₃ on LaAlO₃(001)", "family": "junctions of perovskite oxides", "design": {"substrate": "LaAlO3", "face": "001", "first": "La0.5Y0.5GaO3", "second": "LaAlO3"}, "junction": "La₀.₅Y₀.₅GaO₃/LaAlO₃ on LaAlO₃(001)", "structure": "perovskite", "substrate": "LaAlO₃", "face": "(001)", "method": {"program": "dft", "version": "0.2.0 for most permittivities and relaxations of superlattices", "settings": "PAW at 520 eV. Each layer is relaxed in r²SCAN as a strained bulk crystal. Its band edges are those of a dielectric-dependent hybrid, which is PBE0 with its share of exact exchange set once to the inverse of the layer's electronic permittivity in r²SCAN. r²SCAN adds the shifts from a finer k-mesh and from spin–orbit coupling. The potentials at the atoms of an r²SCAN superlattice line up the two layers, whose middles are held while the interfaces relax, and the barriers are the mean of its two interfaces'."}, "check_against_measurements": {"summary": "The barrier for holes was compared with five measured junctions (Schafranek et al., 2011; Treske et al., 2015; Baniecki et al., 2017; Kim et al., 2019; Hoffmann et al., 2026), which are too few for a verdict. Two of the five are photoemission values that their authors think 0.3 and 0.4 eV too small, and two more junctions were left out since laboratories disagree. Its mean error was 0.58 eV in a value, more than the measured values' mean size of 0.34 eV, and 0.43 eV in a change between two junctions, which beats predicting no change (0.73 eV) only through one of the five. Two barriers calculated as 1.1 eV were measured as 0.16 and 0.30 eV, and one calculated as −0.54 eV as 0.15 eV. HSE06, which hadn't been chosen beforehand, did better on the same five, with 0.37 eV in a value and 0.16 eV in a change. The barrier for electrons did worse than predicting no change, with a mean error of 1.2 eV on six junctions, whose values were derived from valence offsets and gaps, or from tunnelling fits that their authors call underestimates (Kim et al., 2017 and 2019; Cho et al., 2021). Alloys and the gaps are unchecked.", "properties": {"barrier for holes": {"bar": "missed, with too few cases, an error in a change of 0.43 eV, against a bar of 0.35 and 0.73 for predicting no change, and an error in a value of 0.58 eV, against a bar of 0.17", "least_change_taken_as_resolved": "0.75 eV"}}, "failed": {"barrier for electrons": "an error in a change of 0.83 eV, against a bar of 0.13 and 0.27 for predicting no change"}}, "warnings": "An alloy is one small ordered cell, the interfaces are undoped, and the atoms don't vibrate. Whether a layer could be grown, or would relax its strain, separate or take another structure, is untested. Each bulk layer keeps a centre of inversion, so a ferroelectric is calculated unpolarised. The superlattice's free planes can polarise. In five junctions with a titanate, barring their moves in the plane changed the r²SCAN line-up by up to 0.05 eV. Relaxed in the DFT code's r²SCAN, eleven alloys' lattice constants lay from 0.1% below to 0.8% above the interpolated ones, so an alloy's strains can be out by that much. Two B cations in equal amounts are in rock-salt order, whose gap may be far from a random alloy's. The layers share an AO plane at one interface and a BO₂ plane at the other, and the barriers are the mean of the two. Those planes leave no charge even where the cations' valences differ, so any electron gas is left out.", "definitions": "The barrier for electrons is the second layer's conduction edge less the first's, and that for holes is the first's valence edge less the second's. Of the four methods, the last is the result, and the only one that the check against measurements speaks of. The substrate only sets the lattice in the plane. Strain is positive under tension, against a lattice that in an alloy is interpolated linearly between calculated ones.", "barriers_from_the_first_layer_into_the_second_eV": {"r²SCAN": {"electrons": -0.4, "holes": -0.112}, "HSE06": {"electrons": -0.536, "holes": -0.115}, "dielectric-dependent hybrid": {"electrons": -0.495, "holes": -0.114}, "that hybrid with spin–orbit coupling": {"electrons": -0.494, "holes": -0.112}}, "calculated_alignment": "straddling (type I)", "layers": [{"material": "La₀.₅Y₀.₅GaO₃", "is_an_ordered_model_of_an_alloy": true, "strains_along_the_cell_vectors_in_the_plane_percent": [-1.43, -1.43], "principal_strains_in_the_plane_percent": [-1.43, -1.43], "strain_along_the_growth_percent": 1.73, "mean_bonds_A": {"Ga–O": 1.975}, "mean_B_O_B_angles_degrees": {"in the plane": 151.8, "across the plane": 153.1}, "electronic_permittivity_r2scan": 4.4, "share_of_exact_exchange": 0.227, "orbitals_of_the_edges_r2scan": {"valence": {"O 2p": 0.95, "La 5p": 0.023, "La 4f": 0.006, "Y 4d": 0.011}, "conduction": {"O 2s": 0.284, "O 2p": 0.113, "Ga 4s": 0.45, "La 5s": 0.009, "La 6s": 0.07, "La 4f": 0.009, "Y 4s": 0.005, "Y 5s": 0.05, "Y 4d": 0.008}}, "gap_eV": {"r²SCAN": 4.751, "HSE06": 5.787, "dielectric-dependent hybrid": 6.288, "that hybrid with spin–orbit coupling": 6.286}, "structure_before_relaxing_A": {"symbols": ["O", "O", "O", "O", "O", "O", "O", "O", "O", "O", "O", "O", "Ga", "Ga", "Ga", "Ga", "La", "Y", "La", "Y"], "cell": [[5.363, 0.0, 0.0], [0.0, 5.363, 0.0], [0.0, 0.0, 7.761956]], "positions": [[1.206675, 1.474825, -0.194042], [3.888175, 1.206675, 0.194042], [1.474825, 4.156325, -0.194042], [4.156325, 3.888175, 0.194042], [0.268159, 0.0, 1.940489], [2.413341, 2.6815, 1.940489], [1.206675, 1.474825, 4.07502], [3.888175, 1.206675, 3.686936], [1.474825, 4.156325, 4.07502], [4.156325, 3.888175, 3.686936], [-0.268159, 0.0, 5.821467], [2.949659, 2.6815, 5.821467], [0.0, 0.0, 0.0], [2.6815, 2.6815, 0.0], [0.0, 0.0, 3.880978], [2.6815, 2.6815, 3.880978], [2.6815, 0.0, 1.940489], [0.0, 2.6815, 1.940489], [2.6815, 0.0, 5.821467], [0.0, 2.6815, 5.821467]]}, "structure_after_relaxing_A": {"symbols": ["O", "O", "O", "O", "O", "O", "O", "O", "O", "O", "O", "O", "Ga", "Ga", "Ga", "Ga", "La", "Y", "La", "Y"], "cell": [[5.363, 0.0, 0.0], [0.0, 5.363, 0.0], [0.0, 0.0, 7.828495]], "positions": [[1.093043, 1.591037, 7.432718], [3.821787, 1.144243, 0.318294], [1.541213, 4.218757, 7.510202], [4.269957, 3.771963, 0.395777], [0.375634, 0.18183, 1.957124], [2.160832, 2.696924, 1.957124], [1.093043, 1.591037, 4.310025], [3.821787, 1.144243, 3.595954], [1.541213, 4.218757, 4.232542], [4.269957, 3.771963, 3.51847], [4.987366, -0.18183, 5.871372], [3.202168, 2.666076, 5.871372], [-0.0, 0.0, -0.0], [2.6815, 2.6815, -0.0], [-0.0, 0.0, 3.914248], [2.6815, 2.6815, 3.914248], [2.72152, -0.192348, 1.957124], [-0.073113, 2.435402, 1.957124], [2.64148, 0.192348, 5.871372], [0.073113, 2.927598, 5.871372]]}}, {"material": "LaAlO₃", "is_an_ordered_model_of_an_alloy": false, "strains_along_the_cell_vectors_in_the_plane_percent": [0.0, 0.0], "principal_strains_in_the_plane_percent": [-0.0, -0.0], "strain_along_the_growth_percent": -0.12, "mean_bonds_A": {"Al–O": 1.902}, "mean_B_O_B_angles_degrees": {"in the plane": 171.7, "across the plane": 168.6}, "electronic_permittivity_r2scan": 4.4, "share_of_exact_exchange": 0.227, "orbitals_of_the_edges_r2scan": {"valence": {"O 2p": 0.941, "La 5d": 0.051}, "conduction": {"O 2s": 0.064, "O 2p": 0.017, "La 5d": 0.891, "La 4f": 0.027}}, "gap_eV": {"r²SCAN": 4.238, "HSE06": 5.136, "dielectric-dependent hybrid": 5.679, "that hybrid with spin–orbit coupling": 5.68}, "structure_before_relaxing_A": {"symbols": ["O", "O", "O", "O", "O", "O", "O", "O", "O", "O", "O", "O", "Al", "Al", "Al", "Al", "La", "La", "La", "La"], "cell": [[5.363, 0.0, 0.0], [0.0, 5.363, 0.0], [0.0, 0.0, 7.584]], "positions": [[1.206675, 1.474825, -0.189611], [3.888175, 1.206675, 0.189611], [1.474825, 4.156325, -0.189611], [4.156325, 3.888175, 0.189611], [0.268135, 0.0, 1.896], [2.413365, 2.6815, 1.896], [1.206675, 1.474825, 3.981611], [3.888175, 1.206675, 3.602389], [1.474825, 4.156325, 3.981611], [4.156325, 3.888175, 3.602389], [-0.268135, 0.0, 5.688], [2.949635, 2.6815, 5.688], [0.0, 0.0, 0.0], [2.6815, 2.6815, 0.0], [0.0, 0.0, 3.792], [2.6815, 2.6815, 3.792], [2.6815, 0.0, 1.896], [0.0, 2.6815, 1.896], [2.6815, 0.0, 5.688], [0.0, 2.6815, 5.688]]}, "structure_after_relaxing_A": {"symbols": ["O", "O", "O", "O", "O", "O", "O", "O", "O", "O", "O", "O", "Al", "Al", "Al", "Al", "La", "La", "La", "La"], "cell": [[5.363, 0.0, 0.0], [0.0, 5.363, 0.0], [0.0, 0.0, 7.57505]], "positions": [[1.338779, 1.342792, 7.438268], [4.020279, 1.338708, 0.136782], [1.342721, 4.024292, 7.438268], [4.024221, 4.020208, 0.136782], [0.189403, 0.000193, 1.893763], [2.492097, 2.681693, 1.893763], [1.338779, 1.342792, 3.924307], [4.020279, 1.338708, 3.650743], [1.342721, 4.024292, 3.924307], [4.024221, 4.020208, 3.650743], [5.173597, -0.000193, 5.681288], [2.870903, 2.681307, 5.681288], [0.0, -0.0, 0.0], [2.6815, 2.6815, 0.0], [0.0, -0.0, 3.787525], [2.6815, 2.6815, 3.787525], [2.685952, -0.001027, 1.893763], [-0.004452, 2.680473, 1.893763], [2.677048, 0.001027, 5.681288], [0.004452, 2.682527, 5.681288]]}}], "superlattice": {"thicknesses_A": {"La₀.₅Y₀.₅GaO₃": 21.5, "LaAlO₃": 24.6}, "atoms_held": [1, 3, 6, 8, 11, 14, 17, 20, 23, 26, 29, 31, 34, 36, 39, 42, 45, 48, 51, 53, 56, 59, 63, 66, 70, 73, 76, 79, 82, 85, 89, 92, 95, 98, 102, 105, 108, 111, 115, 118], "structure_before_relaxing_A": {"symbols": ["O", "O", "O", "O", "O", "O", "O", "O", "O", "O", "O", "O", "O", "O", "O", "O", "O", "O", "O", "O", "O", "O", "O", "O", "O", "O", "O", "O", "O", "O", "O", "O", "O", "Ga", "Ga", "Ga", "Ga", "Ga", "Ga", "Ga", "Ga", "Ga", "Ga", "Ga", "La", "La", "La", "Y", "Y", "Y", "La", "La", "Y", "Y", "Y", "O", "O", "O", "O", "O", "O", "O", "O", "O", "O", "O", "O", "O", "O", "O", "O", "O", "O", "O", "O", "O", "O", "O", "O", "O", "O", "O", "O", "O", "O", "O", "O", "O", "O", "O", "O", "O", "O", "O", "Al", "Al", "Al", "Al", "Al", "Al", "Al", "Al", "Al", "Al", "Al", "Al", "Al", "La", "La", "La", "La", "La", "La", "La", "La", "La", "La", "La", "La", "La"], "cell": [[5.363, 0.0, 0.0], [0.0, 5.363, 0.0], [0.0, 0.0, 46.147274]], "positions": [[1.093043, 1.591037, 45.751496], [1.093043, 1.591037, 7.432718], [1.093043, 1.591037, 15.261213], [3.821787, 1.144243, 8.146789], [3.821787, 1.144243, 15.975284], [1.541213, 4.218757, 45.82898], [1.541213, 4.218757, 7.510202], [1.541213, 4.218757, 15.338697], [4.269957, 3.771963, 8.224272], [4.269957, 3.771963, 16.052767], [0.375634, 0.18183, 1.957124], [0.375634, 0.18183, 9.785619], [0.375634, 0.18183, 17.614114], [2.160832, 2.696924, 1.957124], [2.160832, 2.696924, 9.785619], [2.160832, 2.696924, 17.614114], [1.093043, 1.591037, 4.310025], [1.093043, 1.591037, 12.13852], [1.093043, 1.591037, 19.967015], [3.821787, 1.144243, 3.595954], [3.821787, 1.144243, 11.424449], [3.821787, 1.144243, 19.252944], [1.541213, 4.218757, 4.232542], [1.541213, 4.218757, 12.061037], [1.541213, 4.218757, 19.889532], [4.269957, 3.771963, 3.51847], [4.269957, 3.771963, 11.346965], [4.269957, 3.771963, 19.17546], [4.987366, 5.18117, 5.871372], [4.987366, 5.18117, 13.699867], [3.202168, 2.666076, 5.871372], [3.202168, 2.666076, 13.699867], [3.202168, 2.666076, 21.528362], [0.0, 0.0, -0.0], [0.0, 0.0, 7.828495], [0.0, 0.0, 15.65699], [2.6815, 2.6815, 7.828495], [2.6815, 2.6815, 15.65699], [0.0, 0.0, 3.914248], [0.0, 0.0, 11.742743], [0.0, 0.0, 19.571238], [2.6815, 2.6815, 3.914248], [2.6815, 2.6815, 11.742743], [2.6815, 2.6815, 19.571238], [2.72152, 5.170652, 1.957124], [2.72152, 5.170652, 9.785619], [2.72152, 5.170652, 17.614114], [5.289887, 2.435402, 1.957124], [5.289887, 2.435402, 9.785619], [5.289887, 2.435402, 17.614114], [2.64148, 0.192348, 5.871372], [2.64148, 0.192348, 13.699867], [0.073113, 2.927598, 5.871372], [0.073113, 2.927598, 13.699867], [0.073113, 2.927598, 21.528362], [1.338779, 1.342792, 23.285342], [1.338779, 1.342792, 30.860392], [1.338779, 1.342792, 38.435442], [4.020279, 1.338708, 23.558906], [4.020279, 1.338708, 31.133956], [4.020279, 1.338708, 38.709006], [4.020279, 1.338708, 0.136782], [1.342721, 4.024292, 23.285342], [1.342721, 4.024292, 30.860392], [1.342721, 4.024292, 38.435442], [4.024221, 4.020208, 23.558906], [4.024221, 4.020208, 31.133956], [4.024221, 4.020208, 38.709006], [4.024221, 4.020208, 0.136782], [0.189403, 0.000193, 25.315887], [0.189403, 0.000193, 32.890937], [0.189403, 0.000193, 40.465987], [2.492097, 2.681693, 25.315887], [2.492097, 2.681693, 32.890937], [2.492097, 2.681693, 40.465987], [1.338779, 1.342792, 27.346431], [1.338779, 1.342792, 34.921481], [1.338779, 1.342792, 42.496531], [4.020279, 1.338708, 27.072867], [4.020279, 1.338708, 34.647917], [4.020279, 1.338708, 42.222967], [1.342721, 4.024292, 27.346431], [1.342721, 4.024292, 34.921481], [1.342721, 4.024292, 42.496531], [4.024221, 4.020208, 27.072867], [4.024221, 4.020208, 34.647917], [4.024221, 4.020208, 42.222967], [5.173597, 5.362807, 21.528362], [5.173597, 5.362807, 29.103412], [5.173597, 5.362807, 36.678462], [5.173597, 5.362807, 44.253512], [2.870903, 2.681307, 29.103412], [2.870903, 2.681307, 36.678462], [2.870903, 2.681307, 44.253512], [0.0, 0.0, 23.422124], [0.0, 0.0, 30.997174], [0.0, 0.0, 38.572224], [2.6815, 2.6815, 23.422124], [2.6815, 2.6815, 30.997174], [2.6815, 2.6815, 38.572224], [2.6815, 2.6815, -0.0], [0.0, 0.0, 27.209649], [0.0, 0.0, 34.784699], [0.0, 0.0, 42.359749], [2.6815, 2.6815, 27.209649], [2.6815, 2.6815, 34.784699], [2.6815, 2.6815, 42.359749], [2.685952, 5.361973, 25.315887], [2.685952, 5.361973, 32.890937], [2.685952, 5.361973, 40.465987], [5.358548, 2.680473, 25.315887], [5.358548, 2.680473, 32.890937], [5.358548, 2.680473, 40.465987], [2.677048, 0.001027, 21.528362], [2.677048, 0.001027, 29.103412], [2.677048, 0.001027, 36.678462], [2.677048, 0.001027, 44.253512], [0.004452, 2.682527, 29.103412], [0.004452, 2.682527, 36.678462], [0.004452, 2.682527, 44.253512]]}, "structure_after_relaxing_A": {"symbols": ["O", "O", "O", "O", "O", "O", "O", "O", "O", "O", "O", "O", "O", "O", "O", "O", "O", "O", "O", "O", "O", "O", "O", "O", "O", "O", "O", "O", "O", "O", "O", "O", "O", "Ga", "Ga", "Ga", "Ga", "Ga", "Ga", "Ga", "Ga", "Ga", "Ga", "Ga", "La", "La", "La", "Y", "Y", "Y", "La", "La", "Y", "Y", "Y", "O", "O", "O", "O", "O", "O", "O", "O", "O", "O", "O", "O", "O", "O", "O", "O", "O", "O", "O", "O", "O", "O", "O", "O", "O", "O", "O", "O", "O", "O", "O", "O", "O", "O", "O", "O", "O", "O", "O", "Al", "Al", "Al", "Al", "Al", "Al", "Al", "Al", "Al", "Al", "Al", "Al", "Al", "La", "La", "La", "La", "La", "La", "La", "La", "La", "La", "La", "La", "La"], "cell": [[5.363, 0.0, 0.0], [0.0, 5.363, 0.0], [0.0, 0.0, 46.147274]], "positions": [[1.220259, 1.489698, 45.955455], [1.093043, 1.591037, 7.432718], [1.090482, 1.591436, 15.261589], [3.821787, 1.144243, 8.146789], [3.816745, 1.140693, 15.978475], [1.541332, 4.138861, 45.965496], [1.541213, 4.218757, 7.510202], [1.541977, 4.220356, 15.34361], [4.269957, 3.771963, 8.224272], [4.269921, 3.769929, 16.062143], [0.339285, 0.157766, 1.994647], [0.375634, 0.18183, 9.785619], [0.363847, 0.184221, 17.619109], [2.215862, 2.68126, 1.953073], [2.160832, 2.696924, 9.785619], [2.163071, 2.69106, 17.616134], [1.08548, 1.60124, 4.294595], [1.093043, 1.591037, 12.13852], [1.071091, 1.601628, 19.960483], [3.814057, 1.134285, 3.615637], [3.821787, 1.144243, 11.424449], [3.798574, 1.12584, 19.289463], [1.552092, 4.224838, 4.221043], [1.541213, 4.218757, 12.061037], [1.542948, 4.228035, 19.86703], [4.279083, 3.761238, 3.527504], [4.269957, 3.771963, 11.346965], [4.273915, 3.755481, 19.211372], [4.990838, 5.179233, 5.874803], [4.987366, 5.18117, 13.699867], [3.200211, 2.666409, 5.874794], [3.202168, 2.666076, 13.699867], [3.121948, 2.696022, 21.528517], [0.017994, -0.043397, 0.058952], [0.0, 0.0, 7.828495], [-0.002486, 0.000405, 15.659751], [2.6815, 2.6815, 7.828495], [2.680972, 2.679478, 15.659282], [-0.006518, -0.005651, 3.928728], [0.0, 0.0, 11.742743], [0.000806, -0.000226, 19.578975], [2.690273, 2.685177, 3.911086], [2.6815, 2.6815, 11.742743], [2.661971, 2.670716, 19.579489], [2.716663, 5.196255, 1.948896], [2.72152, 5.170652, 9.785619], [2.718109, 5.165631, 17.622842], [5.317487, 2.436491, 1.971801], [5.289887, 2.435402, 9.785619], [5.289457, 2.435857, 17.62751], [2.639633, 0.194311, 5.869381], [2.64148, 0.192348, 13.699867], [0.071261, 2.924803, 5.870755], [0.073113, 2.927598, 13.699867], [0.032558, 2.899704, 21.527902], [1.203489, 1.496038, 23.125955], [1.338779, 1.342792, 30.860392], [1.3316, 1.350254, 38.426087], [3.920586, 1.265721, 23.606692], [4.020279, 1.338708, 31.133956], [4.013986, 1.333903, 38.710406], [3.867337, 1.208711, 0.275503], [1.400768, 4.108892, 23.201507], [1.342721, 4.024292, 30.860392], [1.349258, 4.03248, 38.434188], [4.095556, 3.962443, 23.634182], [4.024221, 4.020208, 31.133956], [4.029728, 4.015577, 38.716452], [4.195756, 3.770974, 0.369082], [0.246022, 0.045552, 25.291436], [0.189403, 0.000193, 32.890937], [0.203775, 0.009766, 40.466762], [2.44251, 2.676655, 25.295339], [2.492097, 2.681693, 32.890937], [2.474251, 2.671128, 40.468124], [1.3667, 1.321482, 27.369895], [1.338779, 1.342792, 34.921481], [1.358848, 1.322679, 42.529649], [4.044083, 1.363528, 27.057384], [4.020279, 1.338708, 34.647917], [4.046803, 1.369708, 42.209789], [1.322292, 4.005888, 27.346927], [1.342721, 4.024292, 34.921481], [1.318115, 4.001897, 42.511626], [4.007305, 4.045854, 27.040734], [4.024221, 4.020208, 34.647917], [3.99052, 4.051715, 42.184688], [5.042265, 5.213278, 21.529168], [5.165599, 5.359979, 29.098317], [5.173597, 5.362807, 36.678462], [5.102012, 5.31622, 44.248399], [2.881769, 2.692283, 29.097813], [2.870903, 2.681307, 36.678462], [2.938021, 2.680629, 44.281453], [-0.024229, 0.033045, 23.399846], [0.0, 0.0, 30.997174], [0.001744, 0.002611, 38.571418], [2.699321, 2.71456, 23.39616], [2.6815, 2.6815, 30.997174], [2.678555, 2.681894, 38.573117], [2.660883, 2.646907, 0.062963], [0.010708, 0.006706, 27.200763], [0.0, 0.0, 34.784699], [-0.010175, -0.000587, 42.35284], [2.676242, 2.680982, 27.199737], [2.6815, 2.6815, 34.784699], [2.688743, 2.689077, 42.366814], [2.698309, 5.352891, 25.330592], [2.685952, 5.361973, 32.890937], [2.686123, 5.367943, 40.459218], [5.35622, 2.676163, 25.294057], [5.358548, 2.680473, 32.890937], [5.356814, 2.684729, 40.466697], [2.650981, 0.13692, 21.541086], [2.678681, -0.002993, 29.106185], [2.677048, 0.001027, 36.678462], [2.662566, 0.03349, 44.236011], [0.006002, 2.680691, 29.09884], [0.004452, 2.682527, 36.678462], [0.00823, 2.700935, 44.271544]]}}, "run_times": ["r²SCAN relaxation of a strained layer in the DFT code, 4 runs (20 atoms): 16 to 74 s each on 16 vCPUs (AMD EPYC, Intel Xeon).", "r²SCAN bands and permittivity of a strained layer in the DFT code, 2 runs (20 atoms): 52 to 68 s each on 16 vCPUs (AMD EPYC).", "r²SCAN, HSE06, dielectric-dependent hybrid and spin–orbit levels of a strained layer in the DFT code, 2 runs (20 atoms): 105 to 202 s each on 16 vCPUs (AMD EPYC, Intel Xeon).", "r²SCAN relaxation of the superlattice (120 atoms): 550 s on 16 vCPUs (Intel Xeon)."]}